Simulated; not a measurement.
{"formula": "Ba2Ca2Cu3HgO8", "space_group": "P4/mmm", "property": "a calculation that gave no result", "of": {"calculation": "magnetocrystalline anisotropy", "settings": {"functional": "r2SCAN", "self-consistent": false}}, "method": {"name": "magnetocrystalline anisotropy, for the crystal as relaxed in r²SCAN+U (U = 3 eV on Cu)", "program": "dft"}, "notes": ["The remaining notes are on the crystal's structure and ground state.", "In our tests on ten oxides and oxychlorides of divalent Cu, the gap in r²SCAN with a U missed measured ones by 0.4 eV on average, and was from 1.0 too narrow to 0.4 too wide.", "r²SCAN+U can choose the wrong magnetic order, or give one to a crystal that really has none."], "structure": {"cell": {"a": 3.866, "c": 15.958}, "sites": [["Ba", "2g", 0, 0, 0.3156], ["Ca", "2g", 0, 0, 0.0989], ["Cu", "1c", 0.5, 0.5, 0], ["Cu", "2h", 0.5, 0.5, 0.1931], ["Hg", "1d", 0.5, 0.5, 0.5], ["O", "2f", 0, 0.5, 0], ["O", "2h", 0.5, 0.5, 0.3763], ["O", "4i", 0, 0.5, 0.1961]], "relaxed_in": "r²SCAN+U (U = 3 eV on Cu)", "starting_structure": "a calculated one from the Materials Project"}, "ground_state": {"method": "r²SCAN+U", "program": "dft", "energy_above_hull_meV_per_atom": 5, "magnetic_order": "antiferromagnetic"}, "notes_on_the_results": {"notes": ["The anisotropy is not settled, since the spins' response to spin–orbit coupling could not be solved in second variation. Self-consistent runs, which don't need that response, weren't made."]}, "run_times": {"this_calculation": ["r²SCAN single point with force-theorem magnetic anisotropy, stopped by an error (32 atoms, 49 k-points, spin-polarised): 1.8 min on 16 vCPUs (AMD EPYC).", "r²SCAN single point (32 atoms, 49 k-points, spin-polarised): 40 s on 16 vCPUs (AMD EPYC).", "pymatgen, Ewald sums of magnetic dipoles: 1 s on 4 vCPUs (AMD EPYC).", "Together these used 40 vCPU-minutes."]}}